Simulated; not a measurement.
{"formula": "Rb2CuCl2F2", "space_group": "I4/mmm", "property": "Bader charges", "method": {"name": "r²SCAN+U (U = 3 eV on Cu), with Bader's analysis of the density", "program": "our DFT code", "known_error": "In our tests on over 100 crystals, our DFT code's and VASP's mean charges of an element differed by 0.01 e in the median, and by about 0.3 e at most, in perchlorates, where our DFT code's match a calculation with all the electrons."}, "notes": ["A Bader charge is not an oxidation state: in a salt it's usually smaller, and in an alloy it also counts how the atoms share the space.", "Our own script averages the atoms' charges, and gives any maximum of the density on a bond between two like atoms of a non-metal or metalloid to those atoms.", "The remaining notes are on the crystal's structure and ground state.", "In our tests on five chlorides and bromides, the gap in r²SCAN with a U was up to 1.5 eV too narrow. We have tested no fluoride, whose gap may be several eV too narrow.", "r²SCAN+U can choose the wrong magnetic order, or give one to a crystal that really has none."], "structure": {"cell": {"a": 4.486, "c": 14.989}, "sites": [["Rb", "4e", 0, 0, 0.3788], ["Cu", "2a", 0, 0, 0], ["Cl", "4e", 0, 0, 0.1511], ["F", "4c", 0, 0.5, 0]], "relaxed_in": "r²SCAN+U (U = 3 eV on Cu)", "starting_structure": "a calculated one from the Alexandria database"}, "values": {"mean_charges_e": {"Rb": 0.87, "Cu": 1.24, "Cl": -0.68, "F": -0.81}, "mean_basin_volumes_Å3": {"Rb": 24.3, "Cu": 10.2, "Cl": 31.6, "F": 13.9}}, "ground_state": {"method": "r²SCAN+U", "program": "our DFT code", "energy_above_hull_meV_per_atom": 54, "magnetic_order": "antiferromagnetic"}, "run_times": {"this_property": ["Our DFT code, r²SCAN+U single point with Bader charges (14 atoms, 144 k-points, spin-polarised): 8 s on 16 vCPUs (AMD EPYC)."]}}